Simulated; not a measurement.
{"formula": "PdS2O7", "space_group": "P2_1/c", "property": "band gap", "method": {"name": "HSE06, without phonons or spin–orbit coupling, but for the values that name the coupling", "program": "dft", "known_error": "We have no test on such crystals, and in our tests on nine compounds of Pd, Pt or Ir without moments, none an oxide, fluoride or chloride, HSE06 missed the measured gap by 0.3 eV on average, either way."}, "notes": ["If this gap lies between the filled and the empty d levels of Pd, excitations within that shell can absorb light far below it.", "HSE06's band edges were sought on its k-mesh, at points where the ground state's bands lie at or near their edges, and where its own levels pointed to a narrower gap. So a place that symmetry doesn't fix is usually taken from those bands, and is only rough.", "Coordinates of k are in the reciprocal axes of the conventional cell.", "The remaining notes are on the crystal's structure and ground state.", "A crystal with this formula and space group has been made, but this one began from another, predicted structure, and needn't have the same arrangement of atoms."], "values": {"band_gap_eV": 3.02, "gap_type": "indirect", "valence_top_at": "zone-boundary point k = (0.5, 0, 0)", "conduction_bottom_at": "near k = (0.4, 0, −0.4)", "least_direct_gap_eV": 3.06, "least_direct_gap_at": "near k = (0.46, 0, −0.74)", "band_gap_with_spin_orbit_eV": 2.99}, "structure": {"cell": {"a": 5.38, "b": 13.211, "c": 8.925, "beta": 123.01}, "sites": [["Pd", "4e", 0.1739, 0.1425, 0.327], ["S", "4e", 0.1755, 0.6906, 0.5845], ["S", "4e", 0.4262, 0.0311, 0.7017], ["O", "4e", 0.1124, 0.1753, 0.0845], ["O", "4e", 0.1422, 0.7448, 0.2058], ["O", "4e", 0.235, 0.1072, 0.5645], ["O", "4e", 0.2401, 0.5788, 0.6826], ["O", "4e", 0.3242, 0.0096, 0.8149], ["O", "4e", 0.4212, 0.7119, 0.5709], ["O", "4e", 0.4748, 0.5564, 0.1195]], "relaxed_in": "r²SCAN", "starting_structure": "a calculated one from the Open Quantum Materials Database"}, "ground_state": {"method": "r²SCAN", "program": "dft", "energy_above_hull_meV_per_atom": 39, "band_gap_eV": 1.23, "magnetic_order": "none"}, "notes_on_the_results": {"notes": ["The gap with spin–orbit coupling is HSE06's, less the 0.03 eV that the coupling takes from the gap in r²SCAN on this structure.", "The remaining notes are on the crystal's structure and ground state.", "The crystal lies 39 meV per atom above another structure of this formula, one from the Materials Project in space group P2_1/c too but with its atoms arranged differently."]}, "run_times": {"this_property": ["HSE06 single point with band energies (40 atoms, 30 k-points, bands at 7 k-points): 56 s on 32 vCPUs (Intel Xeon).", "r²SCAN+SOC single point with band energies (40 atoms, 24 k-points, with a search for the band edges over many further k-points): 41 s on 16 vCPUs (Intel Xeon).", "Together these used 41 vCPU-minutes.", "Of these, the runs added for a study of the band edges with spin–orbit coupling (methods run: r²SCAN+SOC) used 11 vCPU-minutes.", "A calculation may also rest on runs that weren't added for it."]}}